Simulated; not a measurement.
{"material": "amorphous B₀.₉Ti₀.₁O₁.₅₅ on GaP", "family": "amorphous insulators on silicon, germanium and other cubic channels", "design": {"channel": "GaP", "host": "B", "guest": "Ti", "share": 0.1, "nitrogen": 0}, "what": "one cell of amorphous B₀.₉Ti₀.₁O₁.₅₅", "formula": "Ti5B46O79", "method": "Quenched from the melt with the learned potential PET-MAD, which also gave the vibrations, and relaxed with its cell in r²SCAN (our DFT code). The gap with vibrations is from one snapshot, so its difference from the gap at rest is noisy. A gap is at Γ. It passes over one filled level for every 20 anions, and up to as many empty ones that are spread over fewer than ten atoms. The optical permittivity is from r²SCAN in VASP.", "check_against_measurements": {"summary": "This method failed its check, against internal photoemission from one group on 12 channels and photoemission from seven groups on silicon. Between channels, a change in the insulator's conduction edge over the channel's valence edge was 0.68 eV off (root mean square), where 0.5 was allowed and predicting no change gives 0.70. A change of insulator was 0.69 eV off for electrons, against 0.64, and 0.87 for holes, against 0.92. Without silica, both were about twice as far off as predicting no change. Against internal photoemission, the conduction edges of insulators other than silica lay 0.5 eV too low on silicon, on average, and 0.5 eV too high on germanium. Barriers for holes were 0.7 eV too high on average, and Al₂O₃'s and HfO₂'s on silicon 0.9 to 2.3 eV too high. Nine of the alloy channels weren't compared, SiGe among them. The channel's gap, which the barrier for electrons subtracts, is unchecked, as are the density, the permittivity and the bonds.", "properties": {}}, "caveats": ["By our own rule, a cell is partly crystallised if its cations' strongest Bragg peak is over half a perfect crystal's. Glassy ones have 0.15 to 0.4 of it, and some lie between.", "The hybrid's gaps of these glasses can miss those of real films by about 2 eV either way. Silica's is 9.9 eV against a measured 8.9 (Afanas'ev and Stesmans, 2000)."], "quench_ps": 13.8, "partly_crystallised": false, "density_g_cm3": 1.598, "optical_permittivity_zz": 2.041, "gap_ev": {"r2scan": 4.055, "hse06": 5.382, "dielectric_dependent_pbe0": 8.755, "dielectric_dependent_pbe0_with_vibrations": 8.534}, "cations": {"B": {"anions_around": 3.0, "median_bond_angstrom": 1.367}, "Ti": {"anions_around": 4.8, "median_bond_angstrom": 1.825}}, "largest_force_left_ev_angstrom": 0.122, "structure_from_learned_potential": {"lattice_angstrom": [[12.59, 0.0, 0.0], [0.0, 12.59, 0.0], [0.0, 0.0, 12.59]], "sites_fractional": [["O", 0.1925, 0.6371, 0.8329], ["B", 0.9192, 0.1527, 0.0531], ["B", 0.5798, 0.8858, 0.5778], ["O", 0.2071, 0.7667, 0.9705], ["O", 0.6726, 0.4605, 0.1492], ["O", 0.1277, 0.0137, 0.2009], ["O", 0.7907, 0.4949, 0.3275], ["O", 0.4571, 0.5425, 0.1829], ["B", 0.6005, 0.9377, 0.9045], ["O", 0.2169, 0.3915, 0.9908], ["B", 0.9934, 0.2402, 0.8924], ["O", 0.0976, 0.6903, 0.5024], ["O", 0.6405, 0.8903, 0.6661], ["B", 0.0414, 0.9733, 0.6151], ["O", 0.5071, 0.9646, 0.5601], ["O", 0.8293, 0.7996, 0.0268], ["O", 0.1403, 0.2394, 0.0788], ["O", 0.4827, 0.8262, 0.283], ["B", 0.0681, 0.1647, 0.6297], ["O", 0.9841, 0.8208, 0.8497], ["O", 0.061, 0.8995, 0.5395], ["O", 0.237, 0.2666, 0.2381], ["Ti", 0.6708, 0.4072, 0.3122], ["O", 0.9427, 0.1662, 0.9467], ["O", 0.3923, 0.0764, 0.4709], ["B", 0.0766, 0.911, 0.4333], ["O", 0.632, 0.0061, 0.8188], ["O", 0.5462, 0.8418, 0.869], ["B", 0.1548, 0.6762, 0.7392], ["B", 0.0902, 0.7175, 0.3977], ["B", 0.9482, 0.288, 0.2054], ["B", 0.0177, 0.5818, 0.2699], ["O", 0.6825, 0.3527, 0.4467], ["O", 0.6751, 0.7291, 0.9497], ["B", 0.5113, 0.4093, 0.6918], ["O", 0.6926, 0.9159, 0.9717], ["B", 0.8825, 0.4483, 0.304], ["B", 0.6139, 0.4858, 0.0752], ["O", 0.4414, 0.1793, 0.3186], ["B", 0.5342, 0.0422, 0.0639], ["O", 0.9579, 0.0626, 0.26], ["O", 0.2819, 0.2117, 0.4131], ["B", 0.4638, 0.5293, 0.2926], ["B", 0.3911, 0.6542, 0.4218], ["B", 0.2381, 0.4375, 0.4749], ["O", 0.0273, 0.0777, 0.5857], ["O", 0.7846, 0.3679, 0.778], ["Ti", 0.5878, 0.154, 0.2978], ["O", 0.6383, 0.6368, 0.5714], ["B", 0.6696, 0.2554, 0.4923], ["O", 0.4121, 0.3677, 0.7042], ["O", 0.3215, 0.7368, 0.4054], ["O", 0.4667, 0.6562, 0.4978], ["B", 0.6245, 0.542, 0.62], ["O", 0.0421, 0.2693, 0.6053], ["B", 0.0447, 0.8455, 0.764], ["B", 0.7291, 0.9661, 0.2586], ["B", 0.4756, 0.0088, 0.4678], ["B", 0.2037, 0.6642, 0.937], ["B", 0.5044, 0.5981, 0.9593], ["O", 0.5495, 0.4836, 0.3344], ["B", 0.5826, 0.7457, 0.8923], ["O", 0.0295, 0.9432, 0.7181], ["O", 0.2359, 0.8821, 0.116], ["O", 0.7105, 0.4952, 0.6676], ["O", 0.2147, 0.5814, 0.0076], ["O", 0.5394, 0.0836, 0.1533], ["O", 0.2258, 0.388, 0.3794], ["O", 0.339, 0.6933, 0.1771], ["B", 0.6531, 0.9879, 0.7172], ["B", 0.374, 0.1541, 0.3965], ["O", 0.9146, 0.2411, 0.1139], ["O", 0.1377, 0.1631, 0.7173], ["O", 0.0895, 0.6483, 0.3147], ["O", 0.951, 0.2905, 0.8049], ["B", 0.4049, 0.6229, 0.1303], ["O", 0.983, 0.6058, 0.168], ["O", 0.4272, 0.6352, 0.024], ["O", 0.8252, 0.9369, 0.2149], ["O", 0.8123, 0.1829, 0.7362], ["O", 0.6351, 0.2792, 0.2526], ["O", 0.0604, 0.8328, 0.0698], ["O", 0.3833, 0.5689, 0.3543], ["O", 0.6567, 0.8854, 0.275], ["O", 0.7141, 0.2462, 0.5931], ["B", 0.5624, 0.6982, 0.525], ["O", 0.171, 0.5196, 0.4918], ["B", 0.1439, 0.2637, 0.187], ["O", 0.2759, 0.9295, 0.2877], ["B", 0.0573, 0.0279, 0.2831], ["B", 0.7303, 0.8177, 0.9838], ["O", 0.0989, 0.2765, 0.9013], ["O", 0.083, 0.8226, 0.3701], ["B", 0.1556, 0.3019, 0.9948], ["O", 0.5278, 0.6512, 0.8691], ["O", 0.1595, 0.6039, 0.658], ["O", 0.5225, 0.0, 0.9731], ["O", 0.5648, 0.508, 0.9876], ["O", 0.619, 0.1753, 0.4436], ["Ti", 0.9594, 0.7744, 0.9829], ["B", 0.8899, 0.0182, 0.1868], ["B", 0.7339, 0.1637, 0.6599], ["O", 0.6899, 0.0675, 0.6511], ["B", 0.2117, 0.9453, 0.2032], ["O", 0.3169, 0.4081, 0.5449], ["B", 0.6953, 0.4073, 0.7282], ["B", 0.5576, 0.8989, 0.314], ["B", 0.1668, 0.8262, 0.0529], ["O", 0.0514, 0.2824, 0.2397], ["O", 0.5834, 0.8028, 0.507], ["O", 0.1181, 0.7767, 0.7236], ["B", 0.8419, 0.2791, 0.7698], ["B", 0.1668, 0.4852, 0.0156], ["O", 0.7097, 0.0689, 0.2775], ["O", 0.0658, 0.4772, 0.0561], ["B", 0.143, 0.6051, 0.5506], ["O", 0.5957, 0.3667, 0.7472], ["Ti", 0.1084, 0.3024, 0.7309], ["O", 0.9791, 0.4966, 0.3219], ["Ti", 0.3439, 0.7998, 0.2763], ["O", 0.9863, 0.6306, 0.9826], ["B", 0.0091, 0.572, 0.0699], ["B", 0.3199, 0.3861, 0.6502], ["O", 0.5285, 0.9872, 0.3724], ["O", 0.8917, 0.0542, 0.0839], ["O", 0.8767, 0.3476, 0.2595], ["B", 0.2499, 0.2887, 0.3455], ["O", 0.5261, 0.4953, 0.6277], ["O", 0.0821, 0.0078, 0.3865], ["O", 0.2264, 0.3747, 0.7071]]}, "structure_after_r2scan": {"lattice_angstrom": [[12.404, -0.418, -0.225], [-0.418, 13.625, 0.053], [-0.225, 0.053, 12.318]], "sites_fractional": [["O", 0.2198, 0.6257, 0.8279], ["B", 0.8888, 0.2406, 0.107], ["B", 0.557, 0.8695, 0.568], ["O", 0.2269, 0.7487, 0.9654], ["O", 0.589, 0.4334, 0.1082], ["O", 0.1556, 0.9744, 0.2036], ["O", 0.7437, 0.4787, 0.266], ["O", 0.4608, 0.5525, 0.1576], ["B", 0.611, 0.9528, 0.8742], ["O", 0.1918, 0.4051, 0.03], ["B", 0.9572, 0.2726, 0.9208], ["O", 0.1243, 0.6782, 0.4911], ["O", 0.6347, 0.908, 0.637], ["B", 0.0672, 0.9371, 0.6268], ["O", 0.4848, 0.9279, 0.5151], ["O", 0.8528, 0.842, 0.9976], ["O", 0.1049, 0.2667, 0.1198], ["O", 0.5243, 0.8266, 0.3044], ["B", 0.0777, 0.119, 0.6684], ["O", 0.0032, 0.763, 0.8412], ["O", 0.0749, 0.8771, 0.5404], ["O", 0.2152, 0.2454, 0.2782], ["Ti", 0.6305, 0.3822, 0.2565], ["O", 0.8845, 0.2556, 0.9945], ["O", 0.4204, 0.0794, 0.4609], ["B", 0.0813, 0.8886, 0.4309], ["O", 0.6294, 0.0195, 0.7844], ["O", 0.5537, 0.8596, 0.8438], ["B", 0.1834, 0.6596, 0.7292], ["B", 0.0955, 0.7096, 0.3899], ["B", 0.9463, 0.3446, 0.2648], ["B", 0.0016, 0.5931, 0.2566], ["O", 0.6568, 0.3358, 0.397], ["O", 0.6913, 0.766, 0.925], ["B", 0.4954, 0.4038, 0.7303], ["O", 0.712, 0.9406, 0.935], ["B", 0.8472, 0.4902, 0.2975], ["B", 0.5286, 0.5003, 0.0734], ["O", 0.458, 0.1806, 0.3057], ["B", 0.5197, 0.0517, 0.031], ["O", 0.0281, 0.0842, 0.2391], ["O", 0.3304, 0.2243, 0.4329], ["B", 0.45, 0.5074, 0.2703], ["B", 0.4167, 0.625, 0.4209], ["B", 0.2433, 0.4342, 0.4911], ["O", 0.0655, 0.0365, 0.6104], ["O", 0.7784, 0.3523, 0.7689], ["Ti", 0.5896, 0.1469, 0.2482], ["O", 0.6198, 0.6376, 0.6423], ["B", 0.6747, 0.2468, 0.4413], ["O", 0.395, 0.3591, 0.7414], ["O", 0.3596, 0.7082, 0.4206], ["O", 0.4963, 0.6083, 0.4959], ["B", 0.608, 0.5448, 0.6837], ["O", 0.0429, 0.2091, 0.631], ["B", 0.066, 0.8016, 0.761], ["B", 0.7451, 0.9946, 0.2441], ["B", 0.4826, 0.0036, 0.4424], ["B", 0.224, 0.654, 0.9336], ["B", 0.5024, 0.6348, 0.9507], ["O", 0.4927, 0.4247, 0.2922], ["B", 0.5911, 0.7736, 0.8737], ["O", 0.0545, 0.8971, 0.7276], ["O", 0.2538, 0.8598, 0.1109], ["O", 0.6979, 0.4947, 0.7109], ["O", 0.2306, 0.5773, 0.0087], ["O", 0.4937, 0.0986, 0.112], ["O", 0.2349, 0.371, 0.4063], ["O", 0.3674, 0.6993, 0.1942], ["B", 0.6437, 0.0023, 0.6801], ["B", 0.4039, 0.1609, 0.3956], ["O", 0.8915, 0.3226, 0.1684], ["O", 0.127, 0.1321, 0.7723], ["O", 0.0841, 0.6493, 0.3016], ["O", 0.933, 0.2689, 0.8098], ["B", 0.4241, 0.6486, 0.1272], ["O", 0.0223, 0.5438, 0.1622], ["O", 0.4558, 0.6866, 0.0314], ["O", 0.8565, 0.0014, 0.2494], ["O", 0.7918, 0.1846, 0.7085], ["O", 0.6418, 0.2635, 0.1952], ["O", 0.0765, 0.7994, 0.0595], ["O", 0.3939, 0.5602, 0.3376], ["O", 0.6935, 0.9134, 0.2934], ["O", 0.7074, 0.2445, 0.5511], ["B", 0.5531, 0.675, 0.5643], ["O", 0.1966, 0.5219, 0.4736], ["B", 0.1203, 0.2711, 0.2328], ["O", 0.2953, 0.8894, 0.2952], ["B", 0.0888, 0.0096, 0.2772], ["B", 0.7507, 0.8524, 0.9524], ["O", 0.0693, 0.2917, 0.9336], ["O", 0.0829, 0.8068, 0.3675], ["B", 0.1251, 0.3221, 0.0326], ["O", 0.5317, 0.6834, 0.8601], ["O", 0.1961, 0.5969, 0.6453], ["O", 0.5358, 0.0032, 0.9477], ["O", 0.5178, 0.5376, 0.9702], ["O", 0.6665, 0.1631, 0.3822], ["Ti", 0.957, 0.7596, 0.9786], ["B", 0.9206, 0.0785, 0.2121], ["B", 0.7184, 0.1682, 0.6207], ["O", 0.6672, 0.0782, 0.6076], ["B", 0.2324, 0.9086, 0.2046], ["O", 0.2991, 0.4134, 0.5849], ["B", 0.6857, 0.3985, 0.7431], ["B", 0.5874, 0.9119, 0.315], ["B", 0.1852, 0.8024, 0.0462], ["O", 0.0399, 0.301, 0.2939], ["O", 0.5447, 0.7717, 0.5467], ["O", 0.1395, 0.7475, 0.7135], ["B", 0.8254, 0.2677, 0.7585], ["B", 0.1587, 0.497, 0.0057], ["O", 0.6861, 0.0608, 0.1933], ["O", 0.0509, 0.5095, 0.9819], ["B", 0.1722, 0.5993, 0.536], ["O", 0.5854, 0.3519, 0.7535], ["Ti", 0.0937, 0.2589, 0.7607], ["O", 0.9025, 0.5819, 0.3003], ["Ti", 0.3829, 0.7875, 0.3037], ["O", 0.929, 0.6321, 0.0226], ["B", 0.9968, 0.5631, 0.0559], ["B", 0.3007, 0.374, 0.6853], ["O", 0.5393, 0.9966, 0.3471], ["O", 0.8823, 0.1483, 0.1438], ["O", 0.9113, 0.4137, 0.3298], ["B", 0.2626, 0.2802, 0.375], ["O", 0.507, 0.5001, 0.6977], ["O", 0.081, 0.9786, 0.3822], ["O", 0.2051, 0.3429, 0.7338]]}, "run_times": ["r²SCAN and HSE06 on the channel's crystal in our DFT code (8 atoms): 15 s on 16 vCPUs (AMD EPYC).", "melt, quench and vibrations of the glass with PET-MAD, 6 runs (130 atoms): 2,050 to 2,421 s each on 4 vCPUs (Intel Xeon).", "r²SCAN relaxation of the glass in our DFT code, 6 runs (130 atoms): 234 to 874 s each on 16 vCPUs (AMD EPYC).", "levels of the glass in our DFT code, once with HSE06 and twice with dielectric-dependent PBE0, 6 runs (130 atoms): 256 to 439 s each on 16 vCPUs (AMD EPYC).", "melt and quench of the insulator on the channel with PET-MAD, 10 runs (248 atoms): 749 to 1,585 s each on 16 vCPUs (AMD EPYC, Intel Xeon).", "r²SCAN relaxation of the stack in our DFT code, 10 runs (248 atoms): 198 to 351 s each on 16 vCPUs (AMD EPYC, Intel Xeon)."]}